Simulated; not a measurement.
{"formula": "CoPtCu", "space_group": "P4/nmm", "property": "Bader charges", "method": {"name": "r²SCAN, with Bader's analysis of the density", "program": "our DFT code", "known_error": "In our tests on over 100 crystals, our DFT code's and VASP's mean charges of an element differed by 0.01 e in the median, and by about 0.3 e at most, in perchlorates, where our DFT code's match a calculation with all the electrons."}, "notes": ["A Bader charge is not an oxidation state: in a salt it's usually smaller, and in an alloy it also counts how the atoms share the space.", "Our own script averages the atoms' charges, and gives any maximum of the density on a bond between two like atoms of a non-metal or metalloid to those atoms.", "Electrons between the atoms, as in an electride, count as an atom's unless the density has a maximum there.", "The values leave out spin–orbit coupling.", "The remaining notes are on the crystal's structure and ground state.", "r²SCAN puts the magnetic metals Cr, Fe and Co too low in energy beside many of their compounds, so one that has been made can seem unstable, most of all where that element is among its competing phases.", "r²SCAN can give a metal moments that are too large, or that the real one lacks, and can choose the wrong order."], "structure": {"origin_choice": 2, "cell": {"a": 2.691, "c": 10.488}, "sites": [["Co", "2c", 0.25, 0.25, 0.0752], ["Pt", "2c", 0.25, 0.25, 0.7526], ["Cu", "2c", 0.25, 0.25, 0.423]], "relaxed_in": "r²SCAN", "starting_structure": "a calculated one from the Alexandria database"}, "values": {"mean_charges_e": {"Co": 0.3, "Pt": -0.49, "Cu": 0.2}, "mean_basin_volumes_Å3": {"Co": 10.6, "Pt": 16.5, "Cu": 10.9}}, "ground_state": {"method": "r²SCAN", "program": "our DFT code", "energy_above_hull_meV_per_atom": 60, "magnetic_order": "ferromagnetic"}, "run_times": {"this_property": ["Our DFT code, r²SCAN single point with Bader charges (6 atoms, 1,296 k-points, spin-polarised): 66 s on 4 vCPUs (AMD EPYC)."]}}